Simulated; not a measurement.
{"formula": "Rb3EuV2O8", "space_group": "P-3m1", "property": "magnetocrystalline anisotropy and orbital moments", "method": {"name": "r²SCAN with spin–orbit coupling, by second variation with a local stand-in for r²SCAN's exchange–correlation kernel in the spins' response", "program": "dft", "known_error": "Our tests hardly cover such a crystal, and so don't give its error."}, "notes": ["These values belong to the calculated collinear order, which may well not be the real one, and another order would have others.", "The finest k-mesh has 1,152 points, with 141 empty bands and a smearing of 0.1 eV.", "An element's sites are numbered as they come in the structure.", "The remaining notes are on the crystal's structure and ground state.", "r²SCAN puts Eu's filled 4f levels too high, which narrows the gap of a compound of divalent Eu or closes it, and its volume can be 5% too small. It also binds trivalent Eu too weakly, by about 0.6 eV for each Eu atom beyond its usual error, in our test against measurement.", "Beside the open 4f shell of trivalent Ce, Eu or Yb, the gap in r²SCAN usually opens at the 4f levels, and was 4 to 8 times too narrow in our tests on five oxides.", "r²SCAN can choose the wrong magnetic order, or give one to a crystal that really has none."], "caution": "Some of these results are doubtful; see the notes after them.", "values": {"anisotropy_constant_MJ_per_m3": null}, "structure": {"cell": {"a": 6.066, "c": 7.85}, "sites": [["Rb", "1a", 0, 0, 0], ["Rb", "2d", "1/3", "2/3", 0.3043], ["Eu", "1b", 0, 0, 0.5], ["V", "2d", "1/3", "2/3", 0.7479], ["O", "2d", "1/3", "2/3", 0.9579], ["O", "6i", 0.1779, 0.8221, 0.6726]], "relaxed_in": "r²SCAN", "starting_structure": "a calculated one, made by putting other elements into a structure from the Materials Project or the Crystallography Open Database and relaxing it with the learned potential PET-OMat"}, "ground_state": {"method": "r²SCAN", "program": "dft", "energy_above_hull_meV_per_atom": 0, "magnetic_order": "ferromagnetic", "kind_of_order_is_decided_in_this_method": false}, "notes_on_the_results": {"notes": ["None of the figures below is given as a value, since r²SCAN loses the gap that the crystal has in its ground state.", "Spin–orbit coupling is added to the collinear state by second variation. In r²SCAN the spin moments within atomic spheres are Eu 5.95 μB. The net spin moment gives μ₀M = 0.28 T.", "The spins come out lying in the plane at right angles to c. Along c they cost 10.22 meV per magnetic atom more, so K = −6.55 MJ/m³, to within about 5.22 from the k-points and their smearing.", "Orbital moments within atomic spheres, in second variation, with the spins along c and then along a, and positive where parallel to the atom's spin: Eu −0.584 and −0.739; O2 −0.006 and −0.004 μB.", "Nor is the anisotropy settled, since self-consistent runs change it by 11.19 meV per magnetic atom, which is more than its size, as where they fill the orbitals in different ways.", "The remaining notes are on the crystal's structure and ground state.", "Its Eu has a moment of about 6 μB, which marks it as trivalent, or nearly so. The real trivalent ion has no moment in its ground state, since its orbital moment, which is left out here, cancels its spin. r²SCAN also puts its one empty majority-spin 4f level at or just above the Fermi level, which closes any real gap or makes it far too narrow.", "The magnetic order is undecided, since the lowest states are too close to rank with confidence."]}, "run_times": {"this_property": ["r²SCAN single point with force-theorem magnetic anisotropy (14 atoms, 72 k-points, spin-polarised): 72 s on 4 vCPUs (Intel Xeon).", "r²SCAN single point with force-theorem magnetic anisotropy, 2 runs (14 atoms, 144 k-points, spin-polarised): 51 s and 2.3 min (1,152-point k-mesh for the non-self-consistent bands) on 16 vCPUs (Intel Xeon).", "pymatgen, Ewald sums of magnetic dipoles: 1 s on 4 vCPUs (AMD EPYC).", "r²SCAN+SOC single point, 2 runs (14 atoms, 1,152 k-points): 7.3 to 86 min each on 16 vCPUs (Intel Xeon).", "Together these used 26 vCPU-hours."]}}